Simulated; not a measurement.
{"formula": "Ba2OBr2", "space_group": "Ibam", "property": "effective masses", "method": {"name": "r²SCAN+rVV10 without spin–orbit coupling or phonons, as the bare bands' conductivity masses, averaged over each edge's carriers at 300 K", "program": "The DFT code and BoltzTraP2 26.3.1", "known_error": "We have no test on bands as narrow as its holes', whose masses depend strongly on the functional, and whose real carriers often hop as small polarons, while in our tests the electrons' masses of 12 semiconductors were 8% off HSE06's."}, "notes": ["A carrier's mass is the harmonic mean over directions.", "The distance to the next band is the least at one k-point, among the states within 0.1 eV of the edge.", "Coordinates of k are in the reciprocal axes of the conventional cell.", "The remaining notes are on the crystal's structure and ground state.", "The gap in r²SCAN+rVV10 is typically 20 to 30% too narrow, by our tests."], "values": {"electron_mass_mₑ": 0.58, "electron_masses_by_direction_mₑ": {"along c": 0.49, "along b": 0.52, "along a": 0.83}, "electron_density_of_states_mass_mₑ": 0.59, "effective_density_of_conduction_states_at_300_K_per_cm3": 1.1e+19, "conduction_bottom_at": "zone-boundary point k = (0, 1, 0)", "distance_to_the_next_conduction_band_eV": 0.85, "hole_mass_mₑ": 3.6, "hole_masses_by_direction_mₑ": {"along a": 1.9, "along c": 3.5, "along b": 26}, "hole_density_of_states_mass_mₑ": 6.4, "effective_density_of_valence_states_at_300_K_per_cm3": 4e+20, "valence_top_at": "near k = (0.55, 0, 0)", "distance_to_the_next_valence_band_eV": 0.03}, "structure": {"cell": {"a": 7.181, "b": 13.111, "c": 6.575}, "sites": [["Ba", "8j", 0.187, 0.099, 0], ["O", "4a", 0, 0, 0.25], ["Br", "8j", 0.1551, 0.3527, 0]], "relaxed_in": "r²SCAN+rVV10", "starting_structure": "a calculated one from the Materials Project"}, "ground_state": {"method": "r²SCAN+rVV10", "program": "dft", "energy_above_hull_meV_per_atom": 0, "magnetic_order": "none"}, "run_times": {"this_property": ["r²SCAN+rVV10 single point with band energies, 3 runs (10 atoms, 32 k-points): from 9 s (bands at 1 k-point) to 14 s (bands at 40 k-points) on 4 vCPUs (AMD EPYC), summing to 34 s.", "r²SCAN+rVV10 single point with band energies, 4 runs (10 atoms, 32 k-points): from 8 s (bands at 257 k-points) to 16 s (bands at 234 k-points) on 16 vCPUs (AMD EPYC), summing to 48 s.", "BoltzTraP2, band interpolation and Boltzmann transport (10 atoms, 7 bands, 505 irreducible k-points): 17 s on 4 vCPUs (AMD EPYC).", "Together these used 16 vCPU-minutes."]}}